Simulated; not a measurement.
{"formula": "Co10GeB3", "space_group": "Fm-3m", "property": "a calculation that gave no result", "of": {"calculation": "the Raman spectrum"}, "method": {"name": "the Raman spectrum, for the crystal as relaxed in r²SCAN", "program": "dft"}, "notes": ["The remaining notes are on the crystal's structure and ground state.", "r²SCAN puts the magnetic metals Cr, Fe and Co too low in energy beside many of their compounds, so one that has been made can seem unstable, most of all where that element is among its competing phases.", "r²SCAN can give a metal moments that are too large, or that the real one lacks, and can choose the wrong order."], "structure": {"cell": {"a": 10.333}, "sites": [["Co", "32f", 0.3803, 0.3803, 0.3803], ["Co", "48h", 0, 0.1675, 0.1675], ["Ge", "8c", 0.25, 0.25, 0.25], ["B", "24e", 0.2796, 0, 0]], "relaxed_in": "r²SCAN", "starting_structure": "a calculated one from the Alexandria database"}, "ground_state": {"method": "r²SCAN", "program": "dft", "energy_above_hull_meV_per_atom": 61, "magnetic_order": "ferromagnetic"}, "notes_on_the_results": {"notes": ["It was stopped before it finished."]}, "run_times": {"this_calculation": ["r²SCAN finite-difference Γ-point phonons with their ground state, with its SCF unconverged (28 atoms, 7×7×7 k-mesh, spin-polarised): 44 min on 16 vCPUs (Intel Xeon).", "r²SCAN finite-difference Γ-point phonons with their ground state, unfinished (28 atoms, 7×7×7 k-mesh, spin-polarised): 7.5 h on 16 vCPUs (Intel Xeon).", "Together these used 132 vCPU-hours."]}}